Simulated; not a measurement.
{"formula": "C16H12CdN6S4", "space_group": "P2_1/c", "property": "electric field gradients and quadrupole couplings", "method": {"name": "r²SCAN+rVV10", "program": "dft", "known_error": "In our tests on 74 crystals, 83 quadrupole couplings of various elements lay typically 10% from the measured ones, and within 25% four times in five, though small ones can be far off."}, "notes": ["The gradients are for atoms at rest. Vzz is the tensor's principal value of largest size. A coupling is the size of eQVzz/h, for the isotope's tabulated quadrupole moment Q (Stone, IAEA, INDC(NDS)-0833, 2021). A site's number counts its element's sites in the structure's order.", "Our tests had no ²H, and no ¹⁴N in a molecule. Where water or a CH₃, NH₃ or NH₄ group turns, a measured coupling is an average, and can be far smaller.", "The remaining notes are on the crystal's structure and ground state.", "The gap in r²SCAN+rVV10 is typically 20 to 30% too narrow, by our tests."], "values": {"sites": {"Cd": {"Vzz_1e21_V_per_m2": 7.5, "asymmetry": 0.15}, "C1": {"Vzz_1e21_V_per_m2": 3.21, "asymmetry": 0.45}, "C2": {"Vzz_1e21_V_per_m2": -3.37, "asymmetry": 0.02}, "C3": {"Vzz_1e21_V_per_m2": 3.82, "asymmetry": 0.17}, "C4": {"Vzz_1e21_V_per_m2": 3.24, "asymmetry": 0.2}, "C5": {"Vzz_1e21_V_per_m2": 2.96, "asymmetry": 0.18}, "C6": {"Vzz_1e21_V_per_m2": -3.39, "asymmetry": 0.7}, "C7": {"Vzz_1e21_V_per_m2": -3.23, "asymmetry": 0.02}, "C8": {"Vzz_1e21_V_per_m2": -3.57, "asymmetry": 0.74}, "N1": {"Vzz_1e21_V_per_m2": -3.45, "asymmetry": 0.1, "Vzz_axis": "towards a neighbouring C", "isotope": "14N", "quadrupole_coupling_size_MHz": 1.7, "highest_NQR_line_MHz": 1.32}, "N2": {"Vzz_1e21_V_per_m2": -3.75, "asymmetry": 0.1, "Vzz_axis": "towards a neighbouring C", "isotope": "14N", "quadrupole_coupling_size_MHz": 1.86, "highest_NQR_line_MHz": 1.44}, "N3": {"Vzz_1e21_V_per_m2": 1.82, "asymmetry": 0.76, "Vzz_axis": "at 90° to the line to its nearest atom, an H", "isotope": "14N", "quadrupole_coupling_size_MHz": 0.9, "highest_NQR_line_MHz": 0.846}, "H1": {"Vzz_1e21_V_per_m2": 2.73, "asymmetry": 0.08, "isotope": "2H", "quadrupole_coupling_size_MHz": 0.188, "highest_NQR_line_MHz": 0.145}, "H2": {"Vzz_1e21_V_per_m2": 2.84, "asymmetry": 0.07, "isotope": "2H", "quadrupole_coupling_size_MHz": 0.196, "highest_NQR_line_MHz": 0.151}, "H3": {"Vzz_1e21_V_per_m2": 2.95, "asymmetry": 0.14, "isotope": "2H", "quadrupole_coupling_size_MHz": 0.204, "highest_NQR_line_MHz": 0.16}, "H4": {"Vzz_1e21_V_per_m2": 2.85, "asymmetry": 0.08, "isotope": "2H", "quadrupole_coupling_size_MHz": 0.197, "highest_NQR_line_MHz": 0.151}, "H5": {"Vzz_1e21_V_per_m2": 2.73, "asymmetry": 0.08, "isotope": "2H", "quadrupole_coupling_size_MHz": 0.189, "highest_NQR_line_MHz": 0.145}, "H6": {"Vzz_1e21_V_per_m2": 2.78, "asymmetry": 0.07, "isotope": "2H", "quadrupole_coupling_size_MHz": 0.192, "highest_NQR_line_MHz": 0.147}, "S1": {"Vzz_1e21_V_per_m2": 20.8, "asymmetry": 0.04, "isotope": "33S", "quadrupole_coupling_size_MHz": 34.9, "highest_NQR_line_MHz": 17.4}, "S2": {"Vzz_1e21_V_per_m2": 21.3, "asymmetry": 0.21, "isotope": "33S", "quadrupole_coupling_size_MHz": 35.8, "highest_NQR_line_MHz": 18.0}}}, "structure": {"cell": {"a": 5.861, "b": 11.292, "c": 14.74, "beta": 98.6}, "sites": [["Cd", "2a", 0, 0, 0], ["C", "4e", 0.046, 0.023, 0.5408], ["C", "4e", 0.0524, 0.6528, 0.6954], ["C", "4e", 0.2586, 0.5169, 0.0955], ["C", "4e", 0.3228, 0.0334, 0.6824], ["C", "4e", 0.4018, 0.6049, 0.0671], ["C", "4e", 0.4044, 0.14, 0.3749], ["C", "4e", 0.4911, 0.6421, 0.464], ["C", "4e", 0.4845, 0.0061, 0.2612], ["N", "4e", -0.0111, 0.5754, 0.6441], ["N", "4e", 0.3187, 0.6147, 0.4895], ["N", "4e", 0.3532, 0.0905, 0.2913], ["H", "4e", 0.0408, 0.5945, 0.9286], ["H", "4e", 0.2192, 0.1027, 0.706], ["H", "4e", 0.2098, 0.1209, 0.2491], ["H", "4e", 0.3635, 0.6474, 0.0009], ["H", "4e", 0.2869, 0.2072, 0.3925], ["H", "4e", 0.4301, 0.5262, 0.6924], ["S", "4e", 0.1379, 0.7544, 0.771], ["S", "4e", 0.2706, 0.1867, 0.0703]], "relaxed_in": "r²SCAN+rVV10", "starting_structure": "a measured one from the Crystallography Open Database"}, "ground_state": {"method": "r²SCAN+rVV10", "program": "dft", "energy_above_hull_meV_per_atom": 239, "magnetic_order": "none"}, "notes_on_the_results": {"notes": ["By Löwdin's projections, N1's p orbital along the axis of Vzz holds 1.46 electrons, and the two across it 1.26 each on average; N2's p orbital along the axis of Vzz holds 1.47 electrons, and the two across it 1.24 each on average; N3's p orbital along the axis of Vzz holds 1.20 electrons, and the two across it 1.36 each on average. These counts move charge from anions to cations, so they compare only between sites with like neighbours, and to about 0.03 electron. In our tests such counts followed large changes of a gradient, but not always those of about 10%.", "The remaining notes are on the crystal's structure and ground state.", "Its volume ends 6% smaller than in the measured structure from which it began. The calculation leaves out thermal and zero-point expansion."]}, "run_times": {"this_property": ["r²SCAN+rVV10 single point with electric field gradients (78 atoms, 40 k-points): 51 s on 16 vCPUs (AMD EPYC).", "r²SCAN+rVV10 single point (78 atoms, 40 k-points): 63 s on 16 vCPUs (AMD EPYC).", "Together these used 30 vCPU-minutes."]}}